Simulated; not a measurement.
{"formula": "Li8CoO5F", "space_group": "P1", "property": "magnetic ordering temperature, exchange couplings and magnons", "method": {"name": "r²SCAN+U (U = 2.3 eV on Co) fit to collinear orders' energies, with a classical Monte Carlo", "program": "The DFT code and UppASD 6.0.2", "known_error": "On oxides and fluorides with a U it was mostly too low, and came within a quarter of the measured ordering temperature for 7 of 9 in our first test but only 1 of 11 in a second, where it gave 0.1 to 2 times the measured one, and it was far too high for a ferromagnetic iodide."}, "notes": ["The couplings are from the energies of collinear orders, with the relaxed crystal held. 25 runs were made, in cells of up to 60 atoms. The k-meshes have 16 to 32 points.", "The Curie–Weiss temperature is much rougher than an ordering temperature, and can have the wrong sign where couplings compete.", "A coupling's neighbours are the number of such pairs that an atom of its first site has, on average.", "With the same couplings, quantum spins S would have mean-field and Curie–Weiss temperatures (S + 1)/S times as large as these classical ones.", "With a U the couplings and magnons may still be too strong. Classical spins order too low, which can hide that in the temperature.", "An element's sites are numbered as they come in the structure.", "The remaining notes are on the crystal's structure and ground state.", "In our tests on oxides, the gap in r²SCAN with a U missed measured ones by 0.5 eV on average, and was about as often too wide as too narrow.", "r²SCAN+U can choose the wrong magnetic order, or give one to a crystal that really has none."], "structure": {"cell": {"a": 5.482, "b": 5.512, "c": 10.735, "alpha": 89.65, "beta": 90.09, "gamma": 60.19}, "sites": [["Li", "1a", 0, 0, 0], ["Li", "1a", 0.004, 0.6732, 0.1513], ["Li", "1a", 0.27, 0.0643, 0.1529], ["Li", "1a", 0.3025, 0.3535, 0.6524], ["Li", "1a", 0.3181, 0.7073, 0.8108], ["Li", "1a", 0.3228, 0.707, 0.2946], ["Li", "1a", 0.3428, 0.3955, 0.0014], ["Li", "1a", 0.3633, 0.0185, 0.501], ["Li", "1a", 0.599, 0.7462, 0.0031], ["Li", "1a", 0.6251, 0.3608, 0.5003], ["Li", "1a", 0.647, 0.0444, 0.3107], ["Li", "1a", 0.6557, 0.0454, 0.7946], ["Li", "1a", 0.6682, 0.398, 0.1516], ["Li", "1a", 0.6904, 0.6953, 0.6511], ["Li", "1a", 0.9649, 0.0884, 0.6523], ["Li", "1a", 0.9706, 0.7618, 0.5032], ["Co", "1a", 0.9782, 0.3843, 0.8661], ["Co", "1a", 0.9855, 0.3839, 0.3661], ["O", "1a", 0.3047, 0.0509, 0.3276], ["O", "1a", 0.3135, 0.3725, 0.8275], ["O", "1a", 0.3147, 0.7121, 0.0913], ["O", "1a", 0.6536, 0.0453, 0.5913], ["O", "1a", 0.6601, 0.7036, 0.8286], ["O", "1a", 0.6644, 0.369, 0.3263], ["O", "1a", 0.983, 0.7039, 0.3286], ["O", "1a", 0.9799, 0.3813, 0.052], ["O", "1a", 0.9849, 0.3827, 0.552], ["O", "1a", 0.995, 0.0506, 0.8265], ["F", "1a", 0.321, 0.7127, 0.5857], ["F", "1a", 0.6496, 0.0436, 0.0857]], "relaxed_in": "r²SCAN+U (U = 2.3 eV on Co)", "starting_structure": "a calculated one from the Materials Project"}, "values": {"curie_temperature_K": 17, "mean_field_temperature_K": 25, "curie_weiss_temperature_K": -5.9, "model_keeps_the_order": true, "magnon_bandwidth_meV": 4.6, "mean_spins_with_what_they_induce_μB": {"Co1": 4.0, "Co2": 4.0}, "chief_couplings": [{"pair": "Co1–Co2", "distance_Å": 5.37, "neighbours": 2, "spins": "opposed", "J_meV": -2.03}, {"pair": "Co1–Co2", "distance_Å": 7.65, "neighbours": 2, "spins": "opposed", "J_meV": 0.01}, {"pair": "Co1–Co2", "distance_Å": 7.65, "neighbours": 2, "spins": "opposed", "J_meV": 0.0}, {"pair": "Co1–Co2", "distance_Å": 7.68, "neighbours": 2, "spins": "opposed", "J_meV": 0.0}, {"pair": "Co1–Co1", "distance_Å": 5.48, "neighbours": 2, "spins": "parallel", "J_meV": 0.66}, {"pair": "Co1–Co1", "distance_Å": 5.51, "neighbours": 2, "spins": "parallel", "J_meV": 0.63}, {"pair": "Co1–Co1", "distance_Å": 5.51, "neighbours": 2, "spins": "parallel", "J_meV": -0.03}, {"pair": "Co2–Co2", "distance_Å": 5.48, "neighbours": 2, "spins": "parallel", "J_meV": 0.7}, {"pair": "Co2–Co2", "distance_Å": 5.51, "neighbours": 2, "spins": "parallel", "J_meV": 0.58}, {"pair": "Co2–Co2", "distance_Å": 5.51, "neighbours": 2, "spins": "parallel", "J_meV": -0.02}]}, "ground_state": {"method": "r²SCAN+U", "program": "dft", "energy_above_hull_meV_per_atom": 53, "magnetic_order": "ferrimagnetic"}, "notes_on_the_results": {"notes": ["They are fitted to E = −Σ J e·e over pairs of unit vectors, so a positive J favours parallel spins. There are 14 couplings, out to 7.7 Å, which take in those of longer bonds. The fit has no separate term for one bond within that reach, at 7.69 Å, so its coupling is either missing or taken in by others. The fit misses the energies by 0.00 meV per spin, where those energies span 6.0 meV per spin.", "All of one atom's couplings add up to: Co1 +6.56, Co2 +6.56 meV. In such a sum each counts as positive where it favours this order. In the model, parallel spins lie 4.0 meV per spin above this order, with the structure held.", "In the model this order is stable against every small turn, so no spiral, canting or other order lies lower.", "The magnons are from linear spin-wave theory without anisotropy, and long waves travel at 1.6 km/s in the fastest direction and 0.78 in the slowest.", "The remaining notes are on the crystal's structure and ground state.", "Its opposed Co moments are equal, as in an antiferromagnet, and it counts as ferrimagnetic only because no symmetry relates their sites."]}, "run_times": {"this_property": ["r²SCAN+U single point, 25 runs (spin-polarised): from 14 s (30 atoms, 32 k-points) to 55 s (60 atoms, 20 k-points) on 16 vCPUs (Intel Xeon), summing to 13 min.", "UppASD, classical Heisenberg Monte Carlo temperature scan with the model's ground state and spin waves (2 spins and 14 couplings per cell, supercells of some thousands of spins): 19 s on 16 vCPUs (AMD EPYC).", "Together these used 3.5 vCPU-hours."]}}